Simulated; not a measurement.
{"material": "amorphous SiO₂/largely crystalline HfO₂ with an oxide layer of 50% Mo and 50% Zr", "family": "dipole layers between amorphous silica and largely crystalline hafnia", "design": {"dopant": "Zr", "codopant": "Mo", "share": 50}, "added_cations_1e14_per_cm2": {"Mo": 3.63, "Zr": 3.63}, "method": "Learned potentials made this structure. NEP89 quenched the two films, and PET-MAD relaxed them, and then, with every mass set to 25 u, melted the middle of the stack at 5000 K, held it at 3200 K for 4.5 ps, cooled it to 1400 K in 9 ps and then to 100 K, and relaxed it. r²SCAN at 500 eV (PAW, Γ point, dipole correction) then relaxed it for up to 12 steps, towards 0.12 eV/Å. Atoms tagged 0 stayed where the potentials put them, and those tagged 2 moved as one body. The undoped stacks' and crystalline oxides' values were calculated beforehand in the DFT code, with the same PAW files. A threshold shift is the vacuum step of a blank, which is the same stack with a layer of HfO₂, less this stack's.", "check_against_measurements": "This method missed its check: for six elements, differences between mean shifts were 0.32 V off, where 0.25 was allowed and predicting no change gives 0.44. That supports a large change's direction, and not its size. The other quantities are unchecked. No measured shift was compared for Mo. No measured shift was compared for Zr.", "limits": "There is no silicon channel, gate metal or fixed charge, and the layer was put at the interface by hand. The potentials have no explicit long-range electrostatics. PET-MAD's energies favour large dipoles more than r²SCAN's do, so it probably exaggerates differences between layers. The slab's free faces can set its gap. The melt's height is fixed by an assumed volume for each oxide, which the added thickness mostly repeats.", "note": "This is one small glass. Its step scatters from glass to glass by 0.6 to 1.2 V, depending on the layer, so only the mean of many is a prediction. A state's shares are as the DFT code divides it among the atoms, and another division would give other shares.", "zero_of_the_shifts": "The blank only adds HfO₂ to HfO₂, which should shift nothing, yet its vacuum step lies 0.26 ± 0.05 V from that of the stack with no layer, for an unknown cause. So the zero of these shifts is unsure by about that much, and those from the blank were mostly more negative than the measured ones. This layer's mean shift is negative from the blank and positive from the stack with no layer, so the calculation doesn't show which way it moves a threshold.", "threshold_shift_of_all_cells_V": {"mean": -0.153, "standard_error": 0.071, "cells": 123, "mean_from_the_stack_with_no_layer": 0.115}, "r2SCAN": {"vacuum_step_hafnia_less_silica_eV": -1.717, "slab_gap_eV": 2.264, "highest_filled_state_shares": {"O": 0.94, "Si": 0.0, "Hf": 0.05, "Mo": 0.0, "Zr": 0.01}, "lowest_empty_state_shares": {"O": 0.36, "Si": 0.0, "Hf": 0.02, "Mo": 0.59, "Zr": 0.03}, "threshold_shift_V": 0.094, "largest_force_left_eV_per_angstrom": 0.116, "dopants": {"Mo": {"effective_coordination_number": 3.94, "oxygen_bond_angstrom": 1.782, "share_of_its_oxygens_on_Si": 0.0, "share_of_its_oxygens_on_Hf": 0.53}, "Zr": {"effective_coordination_number": 5.22, "oxygen_bond_angstrom": 2.068, "share_of_its_oxygens_on_Si": 0.26, "share_of_its_oxygens_on_Hf": 0.37}}, "Si_O_Si_bridges": 45, "oxygens_on_one_Si": 6, "O_O_bonds": 0}, "structure_from_the_learned_potentials": {"cell_angstrom": [10.5, 10.5, 30.0], "elements": "O Si O Si O O O Si Si Si Si O O O O O O O Si O O O O O O O O Si Si O O O Si Si Si Si O O O O O Si O Si Si O O Si O O O Si Si Si O O Si O O O O O O O O O O Si Si O O Si O O O O Hf O Hf O Hf O O O O O O O Hf O O O O Hf O Hf Hf Hf Hf Hf O O O O O O O O Hf Hf O O O O O O O O Hf Hf O O Hf O Hf O O Hf O Hf O Hf O O Hf O Hf O Hf Hf O Hf O O Mo O O Mo Zr O O O O Zr O Zr O O O O O O Zr Mo O O Mo O O O O O", "tags": "1110001101110111100011001101110100101100111100011110000000010000010000011221121111111212211212212211222212111121112221121222222221121121221211221111111111111111111111111111", "positions_angstrom": [[9.326, 5.629, 12.513], [4.139, 6.854, 12.501], [6.659, 2.459, 9.916], [8.991, 2.382, 6.362], [5.299, 9.043, 7.261], [9.316, 6.219, 5.276], [4.38, 6.306, 13.992], [9.245, 1.522, 11.23], [4.609, 7.704, 7.844], [2.292, 4.701, 11.554], [6.803, 2.626, 11.532], [1.834, 10.266, 10.193], [9.418, 9.768, 7.624], [9.738, 3.073, 11.224], [6.882, 5.685, 9.573], [2.365, 8.256, 19.839], [4.37, 5.142, 9.506], [3.86, 3.095, 8.149], [1.38, 1.75, 6.721], [6.755, 5.609, 5.269], [3.35, 3.701, 12.26], [4.881, 7.639, 9.424], [10.026, 8.776, 5.275], [5.055, 3.831, 6.01], [7.424, 4.108, 11.733], [8.858, 1.015, 9.738], [8.08, 2.36, 7.716], [5.448, 6.215, 10.029], [8.958, 4.521, 11.366], [1.153, 8.927, 12.314], [10.437, 7.407, 7.474], [7.874, 1.531, 12.102], [5.292, 5.45, 5.942], [2.692, 6.386, 6.293], [2.668, 0.884, 9.406], [8.342, 5.941, 8.902], [5.429, 6.402, 11.621], [9.344, 5.267, 9.953], [0.071, 2.704, 6.634], [8.96, 0.892, 5.658], [2.058, 4.366, 9.945], [3.828, 2.21, 11.936], [0.991, 4.476, 12.486], [0.577, 9.655, 11.002], [9.948, 10.167, 6.125], [8.339, 5.241, 7.461], [8.464, 3.611, 5.443], [7.545, 1.516, 8.953], [10.3, 0.421, 11.697], [7.935, 0.659, 18.658], [5.412, 2.277, 12.209], [4.161, 2.634, 6.627], [5.199, 0.071, 7.776], [8.218, 5.172, 5.842], [0.951, 0.298, 6.123], [2.693, 2.35, 5.956], [10.4, 7.28, 5.843], [2.547, 5.174, 7.386], [3.906, 0.121, 8.754], [10.258, 8.74, 9.924], [8.208, 7.57, 8.743], [5.4, 6.366, 7.309], [3.919, 6.022, 5.259], [6.625, 0.3, 8.484], [1.715, 1.569, 8.284], [3.31, 1.925, 10.441], [4.995, 1.237, 6.65], [9.597, 8.398, 8.473], [3.162, 4.442, 8.714], [3.12, 7.67, 7.187], [1.366, 6.71, 5.441], [0.028, 5.264, 13.531], [9.129, 0.908, 16.108], [1.794, 9.705, 24.737], [1.795, 6.207, 24.741], [1.827, 6.089, 17.508], [1.355, 6.334, 19.413], [1.792, 2.705, 24.737], [6.427, 9.79, 19.226], [0.085, 6.278, 21.099], [4.23, 4.275, 20.606], [5.612, 4.467, 19.04], [2.772, 2.819, 21.15], [3.494, 3.073, 18.905], [10.277, 1.224, 18.961], [4.199, 4.458, 22.728], [8.004, 8.188, 18.638], [9.449, 4.463, 22.726], [2.945, 7.956, 24.313], [5.492, 7.895, 19.194], [0.026, 9.74, 20.885], [9.452, 7.955, 22.728], [1.027, 6.2, 14.444], [2.941, 0.956, 24.31], [6.72, 0.958, 22.924], [0.937, 5.108, 16.093], [0.359, 9.705, 23.208], [5.61, 6.207, 23.212], [4.134, 7.734, 20.65], [9.149, 8.026, 20.658], [9.446, 0.962, 22.725], [1.474, 4.458, 22.923], [9.485, 9.709, 24.676], [9.483, 2.71, 24.677], [9.888, 3.352, 17.114], [9.487, 6.207, 24.683], [5.389, 2.675, 21.15], [6.82, 6.139, 17.078], [1.139, 9.675, 19.033], [9.294, 4.477, 20.487], [6.724, 4.458, 22.922], [8.056, 6.318, 20.734], [8.409, 4.972, 18.693], [5.406, 6.12, 21.072], [4.195, 0.957, 22.727], [7.046, 6.207, 24.74], [4.236, 9.708, 24.685], [8.246, 8.602, 15.881], [4.09, 1.18, 20.647], [8.191, 0.958, 24.309], [5.028, 9.735, 20.947], [4.236, 6.205, 24.681], [8.195, 7.956, 24.312], [1.479, 7.956, 22.921], [2.942, 4.455, 24.311], [7.043, 2.709, 24.738], [6.726, 7.956, 22.923], [5.606, 2.708, 23.211], [7.045, 9.706, 24.738], [9.033, 1.056, 20.625], [7.323, 2.83, 17.153], [5.607, 9.706, 23.212], [8.176, 2.808, 20.461], [7.866, 9.716, 20.762], [0.356, 2.708, 23.208], [4.1, 1.51, 16.349], [8.193, 4.458, 24.311], [1.47, 0.956, 22.921], [1.491, 2.542, 19.588], [0.358, 6.208, 23.212], [3.016, 5.916, 20.41], [6.751, 6.121, 19.147], [4.201, 7.963, 22.73], [4.233, 2.707, 24.68], [8.904, 1.817, 17.481], [5.294, 0.988, 19.006], [3.852, 9.335, 15.017], [9.209, 8.122, 17.166], [5.188, 2.835, 17.776], [2.822, 6.21, 11.773], [10.478, 9.374, 17.201], [4.627, 4.091, 16.388], [0.598, 4.394, 19.355], [2.693, 9.717, 13.306], [1.606, 1.672, 17.534], [8.261, 4.734, 16.448], [0.091, 2.584, 21.112], [2.001, 3.461, 15.48], [10.456, 7.835, 19.083], [1.745, 0.489, 14.964], [7.033, 4.777, 14.941], [2.794, 9.513, 17.618], [5.389, 5.656, 15.56], [2.384, 1.766, 15.98], [9.712, 6.394, 16.693], [3.948, 8.457, 12.503], [4.2, 8.95, 16.686], [2.3, 0.589, 19.889], [5.77, 9.618, 17.188], [9.831, 4.482, 14.82], [3.254, 1.014, 12.835], [4.324, 7.208, 16.703]]}, "structure_after_r2SCAN": {"cell_angstrom": [10.5, 10.5, 30.0], "elements": "O Si O Si O O O Si Si Si Si O O O O O O O Si O O O O O O O O Si Si O O O Si Si Si Si O O O O O Si O Si Si O O Si O O O Si Si Si O O Si O O O O O O O O O O Si Si O O Si O O O O Hf O Hf O Hf O O O O O O O Hf O O O O Hf O Hf Hf Hf Hf Hf O O O O O O O O Hf Hf O O O O O O O O Hf Hf O O Hf O Hf O O Hf O Hf O Hf O O Hf O Hf O Hf Hf O Hf O O Mo O O Mo Zr O O O O Zr O Zr O O O O O O Zr Mo O O Mo O O O O O", "tags": "1110001101110111100011001101110100101100111100011110000000010000010000011221121111111212211212212211222212111121112221121222222221121121221211221111111111111111111111111111", "positions_angstrom": [[9.327, 5.497, 12.603], [4.174, 6.693, 12.559], [6.669, 2.428, 9.934], [8.991, 2.382, 6.362], [5.299, 9.043, 7.261], [9.316, 6.219, 5.276], [4.459, 6.061, 14.013], [9.244, 1.482, 11.231], [4.609, 7.704, 7.844], [2.292, 4.589, 11.582], [6.794, 2.569, 11.551], [1.816, 10.201, 10.141], [9.418, 9.768, 7.624], [9.7, 3.043, 11.209], [6.876, 5.677, 9.557], [2.306, 7.802, 19.937], [4.363, 5.138, 9.506], [3.86, 3.095, 8.149], [1.38, 1.75, 6.721], [6.755, 5.609, 5.269], [3.347, 3.591, 12.3], [4.873, 7.63, 9.428], [10.026, 8.776, 5.275], [5.055, 3.831, 6.01], [7.389, 4.063, 11.761], [8.853, 0.98, 9.741], [8.08, 2.36, 7.716], [5.447, 6.203, 10.02], [8.919, 4.485, 11.38], [1.171, 8.872, 12.293], [10.437, 7.407, 7.474], [7.879, 1.482, 12.112], [5.292, 5.45, 5.942], [2.692, 6.386, 6.293], [2.648, 0.85, 9.401], [8.342, 5.941, 8.902], [5.443, 6.338, 11.617], [9.316, 5.285, 9.999], [0.071, 2.704, 6.634], [8.96, 0.892, 5.658], [2.074, 4.313, 9.962], [3.818, 2.096, 11.984], [0.988, 4.326, 12.501], [0.58, 9.622, 10.995], [9.948, 10.167, 6.125], [8.339, 5.241, 7.461], [8.464, 3.611, 5.443], [7.553, 1.506, 8.95], [10.33, 0.405, 11.689], [7.884, 0.21, 18.718], [5.408, 2.176, 12.216], [4.161, 2.634, 6.627], [5.199, 0.071, 7.776], [8.218, 5.172, 5.842], [0.951, 0.298, 6.123], [2.693, 2.35, 5.956], [10.4, 7.28, 5.843], [2.547, 5.174, 7.386], [3.906, 0.121, 8.754], [10.238, 8.709, 9.937], [8.208, 7.57, 8.743], [5.4, 6.366, 7.309], [3.919, 6.022, 5.259], [6.625, 0.3, 8.484], [1.715, 1.569, 8.284], [3.266, 1.839, 10.499], [4.995, 1.237, 6.65], [9.597, 8.398, 8.473], [3.162, 4.442, 8.714], [3.12, 7.67, 7.187], [1.366, 6.71, 5.441], [0.008, 5.012, 13.596], [9.018, 0.463, 16.17], [1.714, 9.243, 24.821], [1.715, 5.746, 24.826], [1.793, 5.609, 17.618], [1.295, 5.872, 19.51], [1.712, 2.243, 24.822], [6.36, 9.351, 19.298], [0.016, 5.823, 21.186], [4.172, 3.826, 20.689], [5.551, 4.025, 19.121], [2.705, 2.373, 21.226], [3.454, 2.619, 18.999], [10.232, 0.778, 19.018], [4.119, 3.996, 22.812], [7.955, 7.752, 18.712], [9.368, 4.001, 22.811], [2.864, 7.494, 24.397], [5.427, 7.444, 19.265], [-0.03, 9.28, 20.972], [9.372, 7.493, 22.812], [0.991, 5.9, 14.576], [2.861, 0.494, 24.394], [6.639, 0.496, 23.009], [0.893, 4.725, 16.155], [0.278, 9.244, 23.292], [5.529, 5.745, 23.296], [4.08, 7.278, 20.73], [9.09, 7.571, 20.739], [9.365, 0.5, 22.809], [1.394, 3.996, 23.007], [9.405, 9.248, 24.76], [9.403, 2.248, 24.762], [9.825, 2.9, 17.138], [9.406, 5.745, 24.768], [5.316, 2.222, 21.238], [6.772, 5.699, 17.134], [1.095, 9.21, 19.12], [9.218, 4.02, 20.565], [6.643, 3.997, 23.006], [7.987, 5.873, 20.806], [8.332, 4.503, 18.774], [5.348, 5.667, 21.154], [4.115, 0.495, 22.812], [6.966, 5.745, 24.825], [4.156, 9.246, 24.77], [8.208, 8.154, 15.957], [4.025, 0.731, 20.722], [8.11, 0.496, 24.394], [4.965, 9.282, 21.022], [4.156, 5.743, 24.765], [8.115, 7.494, 24.396], [1.398, 7.495, 23.006], [2.861, 3.993, 24.396], [6.962, 2.247, 24.823], [6.646, 7.494, 23.008], [5.525, 2.246, 23.296], [6.964, 9.244, 24.822], [8.988, 0.597, 20.699], [7.257, 2.399, 17.235], [5.526, 9.244, 23.297], [8.115, 2.34, 20.544], [7.81, 9.263, 20.833], [0.276, 2.246, 23.293], [4.042, 1.137, 16.398], [8.113, 3.996, 24.395], [1.39, 0.495, 23.005], [1.429, 2.104, 19.664], [0.278, 5.746, 23.296], [2.962, 5.466, 20.492], [6.685, 5.672, 19.215], [4.121, 7.501, 22.815], [4.152, 2.245, 24.764], [8.836, 1.374, 17.547], [5.248, 0.556, 19.087], [3.786, 9.026, 15.088], [9.159, 7.687, 17.254], [5.128, 2.419, 17.83], [2.829, 6.087, 11.848], [10.429, 8.943, 17.299], [4.581, 3.726, 16.475], [0.511, 3.943, 19.445], [2.707, 9.574, 13.339], [1.566, 1.374, 17.565], [8.216, 4.294, 16.509], [0.029, 2.112, 21.193], [1.978, 3.112, 15.461], [10.398, 7.368, 19.16], [1.672, 0.161, 15.0], [6.984, 4.303, 15.009], [2.734, 9.082, 17.705], [5.366, 5.262, 15.592], [2.335, 1.436, 16.01], [9.661, 5.952, 16.806], [3.964, 8.297, 12.594], [4.13, 8.549, 16.735], [2.235, 0.156, 19.943], [5.702, 9.192, 17.264], [9.8, 4.147, 14.828], [3.273, 0.905, 12.926], [4.253, 6.808, 16.71]]}, "run_times": ["melt and quench of 2 cells with the learned potential PET-MAD, 64 runs (172 atoms): 2,144 to 6,633 s each on 4 vCPUs (AMD EPYC, Intel Xeon).", "r²SCAN relaxation, 127 runs (172 atoms): 118 to 975 s each on 16 vCPUs (AMD EPYC, Intel Xeon).", "HSE06 single point, 4 runs (172 atoms): 532 to 841 s each on 16 vCPUs (AMD EPYC)."]}